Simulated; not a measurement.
{"formula": "CsSr(N3)3", "space_group": "C2/c", "property": "infrared spectrum", "method": {"name": "r²SCAN, from the harmonic vibrations at Γ and the Born charges", "program": "dft", "known_error": "In our tests of r²SCAN on 200 measured infrared and Raman lines of 41 crystals, half of the frequencies were within 1.6% and nine in ten within 7%, soft ones worst, but no intensity was compared with a measurement."}, "notes": ["By symmetry, the optical modes are 14Ag + 16Bg, seen in Raman spectra alone; and 16Au + 17Bu, seen in infrared spectra alone.", "Only a few kinds of bond are examined in naming a mode's motion, so it may also stretch others.", "The lines are at their harmonic, transverse frequencies. Stability away from Γ wasn't calculated. Intensities are areas, averaged over directions and for a mole of the formula as it's written. A relative one has the largest as 100, and is null where symmetry forbids the line. Brackets give the direction of the field that is absorbed. Only the main shares of the kinetic energy are given.", "The remaining notes are on the crystal's structure and ground state.", "r²SCAN makes azides too stable beside N₂. So an azide can seem stable though the real one would release energy by giving off N₂.", "The gap in r²SCAN is typically 20 to 30% too narrow, by our tests."], "structure": {"cell": {"a": 9.162, "b": 10.19, "c": 9.04, "beta": 120.03}, "sites": [["Cs", "4e", 0, 0.2971, 0.25], ["Sr", "4e", 0, 0.7393, 0.25], ["N", "4a", 0, 0, 0], ["N", "8f", 0.0603, 0.1039, 0.5486], ["N", "8f", 0.1742, 0.4149, 0.6516], ["N", "8f", 0.1964, 0.4854, 0.102], ["N", "8f", 0.2181, 0.3842, 0.053]], "relaxed_in": "r²SCAN", "starting_structure": "a measured one from the Crystallography Open Database"}, "values": {"infrared_active_lines": 33, "strongest_line_cm-1": 2169, "its_intensity_km_per_mol": 3172, "total_intensity_km_per_mol": 6105, "highest_polar_longitudinal_frequency_cm-1": 2239, "lines": [{"frequency_cm-1": 44, "symmetry": "Bg", "relative_intensity": null, "raman_active": true, "kinetic_energy": "Cs 94%"}, {"frequency_cm-1": 46, "symmetry": "Bu (⊥ b)", "relative_intensity": 0, "raman_active": false, "kinetic_energy": "Cs 59%, N 22%, Sr 18%"}, {"frequency_cm-1": 50, "symmetry": "Ag", "relative_intensity": null, "raman_active": true, "kinetic_energy": "Cs 97%"}, {"frequency_cm-1": 56, "symmetry": "Au (∥ b)", "relative_intensity": 0, "raman_active": false, "kinetic_energy": "Cs 52%, N 25%, Sr 23%"}, {"frequency_cm-1": 67, "symmetry": "Bg", "relative_intensity": null, "raman_active": true, "kinetic_energy": "Cs 90%"}, {"frequency_cm-1": 81, "symmetry": "Bu (⊥ b)", "relative_intensity": 0, "raman_active": false, "kinetic_energy": "Cs 54%, Sr 28%, N 18%"}, {"frequency_cm-1": 83, "symmetry": "Au (∥ b)", "relative_intensity": 0, "raman_active": false, "kinetic_energy": "N 100%", "motion": "shifts N₃ groups"}, {"frequency_cm-1": 95, "symmetry": "Bg", "relative_intensity": null, "raman_active": true, "kinetic_energy": "Sr 77%, N 21%"}, {"frequency_cm-1": 101, "symmetry": "Ag", "relative_intensity": null, "raman_active": true, "kinetic_energy": "N 91%", "motion": "shifts N₃ groups"}, {"frequency_cm-1": 109, "symmetry": "Bu (⊥ b)", "relative_intensity": 0, "raman_active": false, "kinetic_energy": "N 98%", "motion": "shifts N₃ groups"}, {"frequency_cm-1": 110, "symmetry": "Bg", "relative_intensity": null, "raman_active": true, "kinetic_energy": "N 86%", "motion": "shifts N₃ groups"}, {"frequency_cm-1": 111, "symmetry": "Au (∥ b)", "relative_intensity": 0, "raman_active": false, "kinetic_energy": "N 96%", "motion": "shifts N₃ groups"}, {"frequency_cm-1": 112, "symmetry": "Bu (⊥ b)", "relative_intensity": 2, "raman_active": false, "kinetic_energy": "N 65%, Sr 35%", "motion": "shifts N₃ groups"}, {"frequency_cm-1": 116, "symmetry": "Ag", "relative_intensity": null, "raman_active": true, "kinetic_energy": "Sr 77%, N 22%"}, {"frequency_cm-1": 121, "symmetry": "Au (∥ b)", "relative_intensity": 1, "raman_active": false, "kinetic_energy": "N 91%", "motion": "shifts N₃ groups"}, {"frequency_cm-1": 129, "symmetry": "Bu (⊥ b)", "relative_intensity": 3, "raman_active": false, "kinetic_energy": "N 82%", "motion": "shifts N₃ groups"}, {"frequency_cm-1": 130, "symmetry": "Bg", "relative_intensity": null, "raman_active": true, "kinetic_energy": "N 61%, Sr 35%"}, {"frequency_cm-1": 130, "symmetry": "Ag", "relative_intensity": null, "raman_active": true, "kinetic_energy": "N 98%"}, {"frequency_cm-1": 148, "symmetry": "Au (∥ b)", "relative_intensity": 5, "raman_active": false, "kinetic_energy": "N 79%, Sr 20%"}, {"frequency_cm-1": 149, "symmetry": "Bg", "relative_intensity": null, "raman_active": true, "kinetic_energy": "N 80%, Sr 18%", "motion": "turns N₃ groups"}, {"frequency_cm-1": 154, "symmetry": "Bu (⊥ b)", "relative_intensity": 2, "raman_active": false, "kinetic_energy": "N 83%, Sr 17%"}, {"frequency_cm-1": 155, "symmetry": "Bg", "relative_intensity": null, "raman_active": true, "kinetic_energy": "N 77%, Sr 22%"}, {"frequency_cm-1": 157, "symmetry": "Ag", "relative_intensity": null, "raman_active": true, "kinetic_energy": "N 95%"}, {"frequency_cm-1": 164, "symmetry": "Bu (⊥ b)", "relative_intensity": 2, "raman_active": false, "kinetic_energy": "N 84%, Sr 15%", "motion": "shifts N₃ groups"}, {"frequency_cm-1": 171, "symmetry": "Au (∥ b)", "relative_intensity": 0, "raman_active": false, "kinetic_energy": "N 99%", "motion": "shifts N₃ groups"}, {"frequency_cm-1": 181, "symmetry": "Bu (⊥ b)", "relative_intensity": 2, "raman_active": false, "kinetic_energy": "N 83%, Sr 17%", "motion": "shifts N₃ groups"}, {"frequency_cm-1": 182, "symmetry": "Bg", "relative_intensity": null, "raman_active": true, "kinetic_energy": "N 98%", "motion": "turns N₃ groups"}, {"frequency_cm-1": 183, "symmetry": "Au (∥ b)", "relative_intensity": 5, "raman_active": false, "kinetic_energy": "N 75%, Sr 25%", "motion": "shifts N₃ groups"}, {"frequency_cm-1": 193, "symmetry": "Bg", "relative_intensity": null, "raman_active": true, "kinetic_energy": "N 83%, Sr 16%"}, {"frequency_cm-1": 194, "symmetry": "Ag", "relative_intensity": null, "raman_active": true, "kinetic_energy": "N 100%", "motion": "turns N₃ groups"}, {"frequency_cm-1": 199, "symmetry": "Bu (⊥ b)", "relative_intensity": 0, "raman_active": false, "kinetic_energy": "N 95%", "motion": "shifts N₃ groups"}, {"frequency_cm-1": 199, "symmetry": "Au (∥ b)", "relative_intensity": 0, "raman_active": false, "kinetic_energy": "N 99%", "motion": "shifts N₃ groups"}, {"frequency_cm-1": 202, "symmetry": "Ag", "relative_intensity": null, "raman_active": true, "kinetic_energy": "N 100%", "motion": "turns N₃ groups"}, {"frequency_cm-1": 205, "symmetry": "Ag", "relative_intensity": null, "raman_active": true, "kinetic_energy": "N 96%", "motion": "shifts N₃ groups"}, {"frequency_cm-1": 211, "symmetry": "Bg", "relative_intensity": null, "raman_active": true, "kinetic_energy": "N 90%", "motion": "turns N₃ groups"}, {"frequency_cm-1": 232, "symmetry": "Bg", "relative_intensity": null, "raman_active": true, "kinetic_energy": "N 99%", "motion": "shifts N₃ groups"}, {"frequency_cm-1": 237, "symmetry": "Ag", "relative_intensity": null, "raman_active": true, "kinetic_energy": "N 96%", "motion": "turns N₃ groups"}, {"frequency_cm-1": 240, "symmetry": "Bu (⊥ b)", "relative_intensity": 0, "raman_active": false, "kinetic_energy": "N 97%", "motion": "turns N₃ groups"}, {"frequency_cm-1": 267, "symmetry": "Au (∥ b)", "relative_intensity": 0, "raman_active": false, "kinetic_energy": "N 100%", "motion": "turns N₃ groups"}, {"frequency_cm-1": 643, "symmetry": "Au (∥ b)", "relative_intensity": 0, "raman_active": false, "kinetic_energy": "N 100%", "motion": "bends N₃ groups"}, {"frequency_cm-1": 643, "symmetry": "Bu (⊥ b)", "relative_intensity": 0, "raman_active": false, "kinetic_energy": "N 100%", "motion": "bends N₃ groups"}, {"frequency_cm-1": 644, "symmetry": "Ag", "relative_intensity": null, "raman_active": true, "kinetic_energy": "N 100%", "motion": "bends N₃ groups"}, {"frequency_cm-1": 645, "symmetry": "Bu (⊥ b)", "relative_intensity": 0, "raman_active": false, "kinetic_energy": "N 100%", "motion": "bends N₃ groups"}, {"frequency_cm-1": 645, "symmetry": "Bg", "relative_intensity": null, "raman_active": true, "kinetic_energy": "N 100%", "motion": "bends N₃ groups"}, {"frequency_cm-1": 647, "symmetry": "Au (∥ b)", "relative_intensity": 0, "raman_active": false, "kinetic_energy": "N 100%", "motion": "bends N₃ groups"}, {"frequency_cm-1": 654, "symmetry": "Bu (⊥ b)", "relative_intensity": 1, "raman_active": false, "kinetic_energy": "N 100%", "motion": "bends N₃ groups"}, {"frequency_cm-1": 654, "symmetry": "Au (∥ b)", "relative_intensity": 0, "raman_active": false, "kinetic_energy": "N 100%", "motion": "bends N₃ groups"}, {"frequency_cm-1": 664, "symmetry": "Bg", "relative_intensity": null, "raman_active": true, "kinetic_energy": "N 100%", "motion": "bends N₃ groups"}, {"frequency_cm-1": 665, "symmetry": "Ag", "relative_intensity": null, "raman_active": true, "kinetic_energy": "N 100%", "motion": "bends N₃ groups"}, {"frequency_cm-1": 668, "symmetry": "Bu (⊥ b)", "relative_intensity": 0, "raman_active": false, "kinetic_energy": "N 100%", "motion": "bends N₃ groups"}, {"frequency_cm-1": 670, "symmetry": "Au (∥ b)", "relative_intensity": 0, "raman_active": false, "kinetic_energy": "N 100%", "motion": "bends N₃ groups"}, {"frequency_cm-1": 1387, "symmetry": "Ag", "relative_intensity": null, "raman_active": true, "kinetic_energy": "N 100%", "motion": "stretches N–N symmetrically"}, {"frequency_cm-1": 1387, "symmetry": "Bg", "relative_intensity": null, "raman_active": true, "kinetic_energy": "N 100%", "motion": "stretches N–N symmetrically"}, {"frequency_cm-1": 1390, "symmetry": "Au (∥ b)", "relative_intensity": 0, "raman_active": false, "kinetic_energy": "N 100%", "motion": "stretches N–N symmetrically"}, {"frequency_cm-1": 1390, "symmetry": "Bu (⊥ b)", "relative_intensity": 0, "raman_active": false, "kinetic_energy": "N 100%", "motion": "stretches N–N symmetrically"}, {"frequency_cm-1": 1393, "symmetry": "Bg", "relative_intensity": null, "raman_active": true, "kinetic_energy": "N 100%", "motion": "stretches N–N symmetrically"}, {"frequency_cm-1": 1393, "symmetry": "Ag", "relative_intensity": null, "raman_active": true, "kinetic_energy": "N 100%", "motion": "stretches N–N symmetrically"}, {"frequency_cm-1": 2126, "symmetry": "Ag", "relative_intensity": null, "raman_active": true, "kinetic_energy": "N 100%", "motion": "stretches N–N antisymmetrically"}, {"frequency_cm-1": 2135, "symmetry": "Bu (⊥ b)", "relative_intensity": 12, "raman_active": false, "kinetic_energy": "N 100%", "motion": "stretches N–N antisymmetrically"}, {"frequency_cm-1": 2145, "symmetry": "Au (∥ b)", "relative_intensity": 28, "raman_active": false, "kinetic_energy": "N 100%", "motion": "stretches N–N antisymmetrically"}, {"frequency_cm-1": 2147, "symmetry": "Bg", "relative_intensity": null, "raman_active": true, "kinetic_energy": "N 100%", "motion": "stretches N–N antisymmetrically"}, {"frequency_cm-1": 2149, "symmetry": "Bu (⊥ b)", "relative_intensity": 24, "raman_active": false, "kinetic_energy": "N 100%", "motion": "stretches N–N antisymmetrically"}, {"frequency_cm-1": 2169, "symmetry": "Au (∥ b)", "relative_intensity": 100, "raman_active": false, "kinetic_energy": "N 100%", "motion": "stretches N–N antisymmetrically"}]}, "ground_state": {"method": "r²SCAN", "program": "dft", "energy_above_hull_meV_per_atom": 36, "magnetic_order": "none"}, "notes_on_the_results": {"notes": ["The Born charges, as means over directions and each element's atoms, are 1.34 for Cs, 2.88 for Sr and −0.47 for N. A line's dipole needn't follow from the mean Born charges, since their principal values run from 2.36 to 3.44 for Sr and from −2.72 to 3.80 for N."]}, "run_times": {"this_property": ["r²SCAN DFPT Γ-point phonons, permittivity and Born charges with their ground state (22 atoms, 32 k-points, further k-points of its own for the field's response): 34 s on 16 vCPUs (AMD EPYC)."]}}